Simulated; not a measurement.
{"series": "X• + H₂O → X–OH + H (X is the site's own atom), at the dangling bond that H102 leaves in a stack of HfO₂/SiO₂ on Si(001), and in stacks of the same bonding, by the channel's share of Ge", "what_changes": "the channel's share of Ge", "about": "These values are gathered from the members' own records, and the series may have further members that aren't given here. A pair of members is compared in the methods that have both. The methods disagree on it if two put it in opposite orders, each by more than any stated margin, and it's otherwise too close to tell if one is within that margin. Signs are counted likewise. A percentage is null where the mean size is within the margin. Agreement between methods doesn't show that they're right.", "quantities": [{"quantity": "the barrier from the start, in eV", "methods_and_checks": ["Plane-wave PAW DFT, with waves that fade out about a cutoff of 510 eV and end at 561, the one k-point (¼, ¼, ¼) and 0.01 eV of Gaussian smearing. A learned potential proposed each route, and r²SCAN and HSE06 each relaxed its ends and its elastic band, unless a member's note says otherwise. The other hybrids are single points on HSE06's path, and the other functionals on r²SCAN's. Each member has its own lowest route, so the partner atoms can differ, as well as what the series changes. A route has a start and an end. Each is this route's own local minimum, with the reactants or the products side by side, and their lowest form can lie well under it. A site alone was relaxed once from the clean stack's structure, with no search for lower forms. Against 10 measured activation energies of H₂'s reaction with dangling bonds and of the H's loss, with zero-point terms, HSE06 was 0.35 eV off on average (16% of their size). That missed our marks, but beat predicting no change between like cases. The others' mean misses were: HISS 0.36 eV (17%), r²SCAN 0.39 eV (18%). At the Si and Ge of a channel, its barriers counted from H₂ in the gas were on average 0.33 eV too low (21%), and its energies to free an H atom 0.48 eV too high (18%). Some of the measured barriers count from H₂ dissolved in the oxide, which could move that first error by 0.1 eV (6%) either way. Those are all in Si, SiGe, SiC or SiO₂, and no other material's, passivant's or step's energy was checked."], "members": [{"member": "0%: a dangling bond on Si, backed by two Si and one O, with Si", "note": "In HSE06 the molecule starts bonded to Hf140, 1.46 eV under the separated parts, so the barrier from the start includes freeing it from there. In HSE06 and r²SCAN the H that is given off ends bonded to Si83, and not as a free atom. In HSE06 and r²SCAN the program warned that an end may lie above its minimum, which would make the barrier from it too low. In HSE06 the path dips at least 0.16 eV under its end on that side of the top, so the barrier from that dip is higher.", "HSE06": 2.09, "HISS": 2.3, "LC-ωPBE": 2.34, "r²SCAN": 2.0, "r²SCAN+rVV10": 1.99, "RPBE": 1.97}, {"member": "25%: a dangling bond on Si, backed by one Ge, one O and one Si, with Si₀.₇₅Ge₀.₂₅", "note": "In HSE06 and r²SCAN the H that is given off ends bonded to Si83, and not as a free atom. In HSE06 and r²SCAN the program warned that an end may lie above its minimum, which would make the barrier from it too low. In HSE06 the path dips at least 0.12 eV under its start on that side of the top, so the barrier from that dip is higher. In HSE06 the path dips at least 0.16 eV under its end on that side of the top, so the barrier from that dip is higher. In r²SCAN the path dips at least 0.06 eV under its start on that side of the top, so the barrier from that dip is higher. In r²SCAN another route's end, with the products placed otherwise, lies 0.27 eV under this one's, so the barrier from there is that much higher.", "HSE06": 0.44, "HISS": 0.58, "LC-ωPBE": 0.66, "r²SCAN": 0.37, "r²SCAN+rVV10": 0.36, "RPBE": 0.37}, {"member": "50%: a dangling bond on Si, backed by one Ge, one O and one Si, with Si₀.₅Ge₀.₅", "note": "In HSE06 the molecule starts bonded to Hf140, 1.46 eV under the separated parts, so the barrier from the start includes freeing it from there. In HSE06 and r²SCAN the H that is given off ends bonded to Si77, and not as a free atom. In r²SCAN another route's end, with the products placed otherwise, lies 0.71 eV under this one's, so the barrier from there is that much higher. The two paths differ in whether Ge69–Si77 changes, so some of the functionals' spread may come from that. An H lies between its bonds at only one of HSE06's and r²SCAN's tops. So r²SCAN's zero-point terms may not suit the hybrids' barriers, and neither the hybrids' rates nor an isotope ratio is given.", "HSE06": 2.03, "HISS": 2.25, "LC-ωPBE": 2.35, "r²SCAN": 1.94, "r²SCAN+rVV10": 1.93, "RPBE": 1.77}], "agreement": {"margin": 0.05, "all methods": {"on_each_member's_sign": {"agree": 3, "disagree": 0}, "on_each_pair's_order": {"agree": 2, "disagree": 0, "too_close_to_tell": 1}}, "HISS against HSE06": {"on_each_member's_sign": {"agree": 3, "disagree": 0}, "on_each_pair's_order": {"agree": 2, "disagree": 0, "too_close_to_tell": 1}, "mean_difference": 0.19, "mean_absolute_difference_as_percent_of_the_mean_size": 12.5, "mean_absolute_difference_in_changes_between_members_as_percent_of_their_mean_size": 4.8}, "LC-ωPBE against HSE06": {"on_each_member's_sign": {"agree": 3, "disagree": 0}, "on_each_pair's_order": {"agree": 2, "disagree": 0, "too_close_to_tell": 1}, "mean_difference": 0.263, "mean_absolute_difference_as_percent_of_the_mean_size": 17.3, "mean_absolute_difference_in_changes_between_members_as_percent_of_their_mean_size": 6.1}, "r²SCAN against HSE06": {"on_each_member's_sign": {"agree": 3, "disagree": 0}, "on_each_pair's_order": {"agree": 3, "disagree": 0}, "mean_difference": -0.0833, "mean_absolute_difference_as_percent_of_the_mean_size": 5.5, "mean_absolute_difference_in_changes_between_members_as_percent_of_their_mean_size": 1.2}, "r²SCAN+rVV10 against HSE06": {"on_each_member's_sign": {"agree": 3, "disagree": 0}, "on_each_pair's_order": {"agree": 3, "disagree": 0}, "mean_difference": -0.0933, "mean_absolute_difference_as_percent_of_the_mean_size": 6.1, "mean_absolute_difference_in_changes_between_members_as_percent_of_their_mean_size": 1.2}, "RPBE against HSE06": {"on_each_member's_sign": {"agree": 3, "disagree": 0}, "on_each_pair's_order": {"agree": 3, "disagree": 0}, "mean_difference": -0.15, "mean_absolute_difference_as_percent_of_the_mean_size": 9.9, "mean_absolute_difference_in_changes_between_members_as_percent_of_their_mean_size": 11.5}}}, {"quantity": "the reverse barrier, in eV", "methods_and_checks": ["Plane-wave PAW DFT, with waves that fade out about a cutoff of 510 eV and end at 561, the one k-point (¼, ¼, ¼) and 0.01 eV of Gaussian smearing. A learned potential proposed each route, and r²SCAN and HSE06 each relaxed its ends and its elastic band, unless a member's note says otherwise. The other hybrids are single points on HSE06's path, and the other functionals on r²SCAN's. Each member has its own lowest route, so the partner atoms can differ, as well as what the series changes. A route has a start and an end. Each is this route's own local minimum, with the reactants or the products side by side, and their lowest form can lie well under it. A site alone was relaxed once from the clean stack's structure, with no search for lower forms. Against 10 measured activation energies of H₂'s reaction with dangling bonds and of the H's loss, with zero-point terms, HSE06 was 0.35 eV off on average (16% of their size). That missed our marks, but beat predicting no change between like cases. The others' mean misses were: HISS 0.36 eV (17%), r²SCAN 0.39 eV (18%). At the Si and Ge of a channel, its barriers counted from H₂ in the gas were on average 0.33 eV too low (21%), and its energies to free an H atom 0.48 eV too high (18%). Some of the measured barriers count from H₂ dissolved in the oxide, which could move that first error by 0.1 eV (6%) either way. Those are all in Si, SiGe, SiC or SiO₂, and no other material's, passivant's or step's energy was checked."], "members": [{"member": "0%: a dangling bond on Si, backed by two Si and one O, with Si", "note": "In HSE06 the molecule starts bonded to Hf140, 1.46 eV under the separated parts, so the barrier from the start includes freeing it from there. In HSE06 and r²SCAN the H that is given off ends bonded to Si83, and not as a free atom. In HSE06 and r²SCAN the program warned that an end may lie above its minimum, which would make the barrier from it too low. In HSE06 the path dips at least 0.16 eV under its end on that side of the top, so the barrier from that dip is higher.", "HSE06": 0.65, "HISS": 0.77, "LC-ωPBE": 0.84, "r²SCAN": 0.67, "r²SCAN+rVV10": 0.65, "RPBE": 0.59}, {"member": "25%: a dangling bond on Si, backed by one Ge, one O and one Si, with Si₀.₇₅Ge₀.₂₅", "note": "In HSE06 and r²SCAN the H that is given off ends bonded to Si83, and not as a free atom. In HSE06 and r²SCAN the program warned that an end may lie above its minimum, which would make the barrier from it too low. In HSE06 the path dips at least 0.12 eV under its start on that side of the top, so the barrier from that dip is higher. In HSE06 the path dips at least 0.16 eV under its end on that side of the top, so the barrier from that dip is higher. In r²SCAN the path dips at least 0.06 eV under its start on that side of the top, so the barrier from that dip is higher. In r²SCAN another route's end, with the products placed otherwise, lies 0.27 eV under this one's, so the barrier from there is that much higher.", "HSE06": 0.6, "HISS": 0.71, "LC-ωPBE": 0.79, "r²SCAN": 0.62, "r²SCAN+rVV10": 0.6, "RPBE": 0.54}, {"member": "50%: a dangling bond on Si, backed by one Ge, one O and one Si, with Si₀.₅Ge₀.₅", "note": "In HSE06 the molecule starts bonded to Hf140, 1.46 eV under the separated parts, so the barrier from the start includes freeing it from there. In HSE06 and r²SCAN the H that is given off ends bonded to Si77, and not as a free atom. In r²SCAN another route's end, with the products placed otherwise, lies 0.71 eV under this one's, so the barrier from there is that much higher. The two paths differ in whether Ge69–Si77 changes, so some of the functionals' spread may come from that. An H lies between its bonds at only one of HSE06's and r²SCAN's tops. So r²SCAN's zero-point terms may not suit the hybrids' barriers, and neither the hybrids' rates nor an isotope ratio is given.", "HSE06": 0.82, "HISS": 0.83, "LC-ωPBE": 0.82}], "agreement": {"margin": 0.05, "all methods": {"on_each_member's_sign": {"agree": 3, "disagree": 0}, "on_each_pair's_order": {"agree": 0, "disagree": 0, "too_close_to_tell": 3}}, "HISS against HSE06": {"on_each_member's_sign": {"agree": 3, "disagree": 0}, "on_each_pair's_order": {"agree": 2, "disagree": 0, "too_close_to_tell": 1}, "mean_difference": 0.08, "mean_absolute_difference_as_percent_of_the_mean_size": 11.6, "mean_absolute_difference_in_changes_between_members_as_percent_of_their_mean_size": 50.0}, "LC-ωPBE against HSE06": {"on_each_member's_sign": {"agree": 3, "disagree": 0}, "on_each_pair's_order": {"agree": 0, "disagree": 0, "too_close_to_tell": 3}, "mean_difference": 0.127, "mean_absolute_difference_as_percent_of_the_mean_size": 18.4, "mean_absolute_difference_in_changes_between_members_as_percent_of_their_mean_size": 86.4}, "r²SCAN against HSE06": {"on_each_member's_sign": {"agree": 2, "disagree": 0}, "on_each_pair's_order": {"agree": 0, "disagree": 0, "too_close_to_tell": 1}, "mean_difference": 0.02, "mean_absolute_difference_as_percent_of_the_mean_size": 3.2, "mean_absolute_difference_in_changes_between_members_as_percent_of_their_mean_size": 0.0}, "r²SCAN+rVV10 against HSE06": {"on_each_member's_sign": {"agree": 2, "disagree": 0}, "on_each_pair's_order": {"agree": 0, "disagree": 0, "too_close_to_tell": 1}, "mean_difference": 0.0, "mean_absolute_difference_as_percent_of_the_mean_size": 0.0, "mean_absolute_difference_in_changes_between_members_as_percent_of_their_mean_size": 0.0}, "RPBE against HSE06": {"on_each_member's_sign": {"agree": 2, "disagree": 0}, "on_each_pair's_order": {"agree": 0, "disagree": 0, "too_close_to_tell": 1}, "mean_difference": -0.06, "mean_absolute_difference_as_percent_of_the_mean_size": 9.6, "mean_absolute_difference_in_changes_between_members_as_percent_of_their_mean_size": 0.0}}}, {"quantity": "the reaction energy, in eV", "methods_and_checks": ["Plane-wave PAW DFT, with waves that fade out about a cutoff of 510 eV and end at 561, the one k-point (¼, ¼, ¼) and 0.01 eV of Gaussian smearing. A learned potential proposed each route, and r²SCAN and HSE06 each relaxed its ends and its elastic band, unless a member's note says otherwise. The other hybrids are single points on HSE06's path, and the other functionals on r²SCAN's. Each member has its own lowest route, so the partner atoms can differ, as well as what the series changes. A route has a start and an end. Each is this route's own local minimum, with the reactants or the products side by side, and their lowest form can lie well under it. A site alone was relaxed once from the clean stack's structure, with no search for lower forms. Against 10 measured activation energies of H₂'s reaction with dangling bonds and of the H's loss, with zero-point terms, HSE06 was 0.35 eV off on average (16% of their size). That missed our marks, but beat predicting no change between like cases. The others' mean misses were: HISS 0.36 eV (17%), r²SCAN 0.39 eV (18%). At the Si and Ge of a channel, its barriers counted from H₂ in the gas were on average 0.33 eV too low (21%), and its energies to free an H atom 0.48 eV too high (18%). Some of the measured barriers count from H₂ dissolved in the oxide, which could move that first error by 0.1 eV (6%) either way. Those are all in Si, SiGe, SiC or SiO₂, and no other material's, passivant's or step's energy was checked."], "members": [{"member": "0%: a dangling bond on Si, backed by two Si and one O, with Si", "note": "In HSE06 the molecule starts bonded to Hf140, 1.46 eV under the separated parts, so the barrier from the start includes freeing it from there. In HSE06 and r²SCAN the H that is given off ends bonded to Si83, and not as a free atom. In HSE06 and r²SCAN the program warned that an end may lie above its minimum, which would make the barrier from it too low. In HSE06 the path dips at least 0.16 eV under its end on that side of the top, so the barrier from that dip is higher.", "HSE06": 1.44, "HISS": 1.53, "LC-ωPBE": 1.5, "r²SCAN": 1.32, "r²SCAN+rVV10": 1.33, "RPBE": 1.39}, {"member": "25%: a dangling bond on Si, backed by one Ge, one O and one Si, with Si₀.₇₅Ge₀.₂₅", "note": "In HSE06 and r²SCAN the H that is given off ends bonded to Si83, and not as a free atom. In HSE06 and r²SCAN the program warned that an end may lie above its minimum, which would make the barrier from it too low. In HSE06 the path dips at least 0.12 eV under its start on that side of the top, so the barrier from that dip is higher. In HSE06 the path dips at least 0.16 eV under its end on that side of the top, so the barrier from that dip is higher. In r²SCAN the path dips at least 0.06 eV under its start on that side of the top, so the barrier from that dip is higher. In r²SCAN another route's end, with the products placed otherwise, lies 0.27 eV under this one's, so the barrier from there is that much higher.", "HSE06": -0.16, "HISS": -0.13, "LC-ωPBE": -0.13, "r²SCAN": -0.26, "r²SCAN+rVV10": -0.25, "RPBE": -0.17}, {"member": "50%: a dangling bond on Si, backed by one Ge, one O and one Si, with Si₀.₅Ge₀.₅", "note": "In HSE06 the molecule starts bonded to Hf140, 1.46 eV under the separated parts, so the barrier from the start includes freeing it from there. In HSE06 and r²SCAN the H that is given off ends bonded to Si77, and not as a free atom. In r²SCAN another route's end, with the products placed otherwise, lies 0.71 eV under this one's, so the barrier from there is that much higher. The two paths differ in whether Ge69–Si77 changes, so some of the functionals' spread may come from that. An H lies between its bonds at only one of HSE06's and r²SCAN's tops. So r²SCAN's zero-point terms may not suit the hybrids' barriers, and neither the hybrids' rates nor an isotope ratio is given.", "HSE06": 1.21, "HISS": 1.42, "LC-ωPBE": 1.53}], "agreement": {"margin": 0.05, "all methods": {"on_each_member's_sign": {"agree": 3, "disagree": 0}, "on_each_pair's_order": {"agree": 2, "disagree": 0, "too_close_to_tell": 1}}, "HISS against HSE06": {"on_each_member's_sign": {"agree": 3, "disagree": 0}, "on_each_pair's_order": {"agree": 3, "disagree": 0}, "mean_difference": 0.11, "mean_absolute_difference_as_percent_of_the_mean_size": 11.7, "mean_absolute_difference_in_changes_between_members_as_percent_of_their_mean_size": 11.2}, "LC-ωPBE against HSE06": {"on_each_member's_sign": {"agree": 3, "disagree": 0}, "on_each_pair's_order": {"agree": 2, "disagree": 0, "too_close_to_tell": 1}, "mean_difference": 0.137, "mean_absolute_difference_as_percent_of_the_mean_size": 14.6, "mean_absolute_difference_in_changes_between_members_as_percent_of_their_mean_size": 18.1}, "r²SCAN against HSE06": {"on_each_member's_sign": {"agree": 2, "disagree": 0}, "on_each_pair's_order": {"agree": 1, "disagree": 0}, "mean_difference": -0.11, "mean_absolute_difference_as_percent_of_the_mean_size": 13.7, "mean_absolute_difference_in_changes_between_members_as_percent_of_their_mean_size": 1.2}, "r²SCAN+rVV10 against HSE06": {"on_each_member's_sign": {"agree": 2, "disagree": 0}, "on_each_pair's_order": {"agree": 1, "disagree": 0}, "mean_difference": -0.1, "mean_absolute_difference_as_percent_of_the_mean_size": 12.5, "mean_absolute_difference_in_changes_between_members_as_percent_of_their_mean_size": 1.2}, "RPBE against HSE06": {"on_each_member's_sign": {"agree": 2, "disagree": 0}, "on_each_pair's_order": {"agree": 1, "disagree": 0}, "mean_difference": -0.03, "mean_absolute_difference_as_percent_of_the_mean_size": 3.8, "mean_absolute_difference_in_changes_between_members_as_percent_of_their_mean_size": 2.5}}}, {"quantity": "the top's height over the separated reactants, with the site neutral, any molecule in the gas and any carrier at the band edge of the material that each member names, in eV", "methods_and_checks": ["Plane-wave PAW DFT, with waves that fade out about a cutoff of 510 eV and end at 561, the one k-point (¼, ¼, ¼) and 0.01 eV of Gaussian smearing. A learned potential proposed each route, and r²SCAN and HSE06 each relaxed its ends and its elastic band, unless a member's note says otherwise. The other hybrids are single points on HSE06's path, and the other functionals on r²SCAN's. Each member has its own lowest route, so the partner atoms can differ, as well as what the series changes. A route has a start and an end. Each is this route's own local minimum, with the reactants or the products side by side, and their lowest form can lie well under it. A site alone was relaxed once from the clean stack's structure, with no search for lower forms. Against 10 measured activation energies of H₂'s reaction with dangling bonds and of the H's loss, with zero-point terms, HSE06 was 0.35 eV off on average (16% of their size). That missed our marks, but beat predicting no change between like cases. The others' mean misses were: HISS 0.36 eV (17%), r²SCAN 0.39 eV (18%). At the Si and Ge of a channel, its barriers counted from H₂ in the gas were on average 0.33 eV too low (21%), and its energies to free an H atom 0.48 eV too high (18%). Some of the measured barriers count from H₂ dissolved in the oxide, which could move that first error by 0.1 eV (6%) either way. Those are all in Si, SiGe, SiC or SiO₂, and no other material's, passivant's or step's energy was checked."], "members": [{"member": "0%: a dangling bond on Si, backed by two Si and one O, with Si", "note": "In HSE06 the molecule starts bonded to Hf140, 1.46 eV under the separated parts, so the barrier from the start includes freeing it from there. In HSE06 and r²SCAN the H that is given off ends bonded to Si83, and not as a free atom. In HSE06 and r²SCAN the program warned that an end may lie above its minimum, which would make the barrier from it too low. In HSE06 the path dips at least 0.16 eV under its end on that side of the top, so the barrier from that dip is higher.", "HSE06": 0.62, "HISS": 0.71, "LC-ωPBE": 0.84, "r²SCAN": 0.35, "r²SCAN+rVV10": 0.14, "RPBE": 0.99}, {"member": "25%: a dangling bond on Si, backed by one Ge, one O and one Si, with Si₀.₇₅Ge₀.₂₅", "note": "In HSE06 and r²SCAN the H that is given off ends bonded to Si83, and not as a free atom. In HSE06 and r²SCAN the program warned that an end may lie above its minimum, which would make the barrier from it too low. In HSE06 the path dips at least 0.12 eV under its start on that side of the top, so the barrier from that dip is higher. In HSE06 the path dips at least 0.16 eV under its end on that side of the top, so the barrier from that dip is higher. In r²SCAN the path dips at least 0.06 eV under its start on that side of the top, so the barrier from that dip is higher. In r²SCAN another route's end, with the products placed otherwise, lies 0.27 eV under this one's, so the barrier from there is that much higher.", "HSE06": 0.53, "HISS": 0.61, "LC-ωPBE": 0.73, "r²SCAN": 0.24, "r²SCAN+rVV10": 0.03, "RPBE": 0.89}, {"member": "50%: a dangling bond on Si, backed by one Ge, one O and one Si, with Si₀.₅Ge₀.₅", "note": "In HSE06 the molecule starts bonded to Hf140, 1.46 eV under the separated parts, so the barrier from the start includes freeing it from there. In HSE06 and r²SCAN the H that is given off ends bonded to Si77, and not as a free atom. In r²SCAN another route's end, with the products placed otherwise, lies 0.71 eV under this one's, so the barrier from there is that much higher. The two paths differ in whether Ge69–Si77 changes, so some of the functionals' spread may come from that. An H lies between its bonds at only one of HSE06's and r²SCAN's tops. So r²SCAN's zero-point terms may not suit the hybrids' barriers, and neither the hybrids' rates nor an isotope ratio is given.", "HSE06": 0.56, "HISS": 0.66, "LC-ωPBE": 0.85, "r²SCAN": 0.29, "r²SCAN+rVV10": 0.08, "RPBE": 0.79}], "agreement": {"margin": 0.05, "all methods": {"on_each_member's_sign": {"agree": 2, "disagree": 0, "too_close_to_tell": 1}, "on_each_pair's_order": {"agree": 1, "disagree": 1, "too_close_to_tell": 1}}, "HISS against HSE06": {"on_each_member's_sign": {"agree": 3, "disagree": 0}, "on_each_pair's_order": {"agree": 1, "disagree": 0, "too_close_to_tell": 2}, "mean_difference": 0.09, "mean_absolute_difference_as_percent_of_the_mean_size": 15.8, "mean_absolute_difference_in_changes_between_members_as_percent_of_their_mean_size": 22.2}, "LC-ωPBE against HSE06": {"on_each_member's_sign": {"agree": 3, "disagree": 0}, "on_each_pair's_order": {"agree": 1, "disagree": 0, "too_close_to_tell": 2}, "mean_difference": 0.237, "mean_absolute_difference_as_percent_of_the_mean_size": 41.5, "mean_absolute_difference_in_changes_between_members_as_percent_of_their_mean_size": 100.0}, "r²SCAN against HSE06": {"on_each_member's_sign": {"agree": 3, "disagree": 0}, "on_each_pair's_order": {"agree": 2, "disagree": 0, "too_close_to_tell": 1}, "mean_difference": -0.277, "mean_absolute_difference_as_percent_of_the_mean_size": 48.5, "mean_absolute_difference_in_changes_between_members_as_percent_of_their_mean_size": 22.2}, "r²SCAN+rVV10 against HSE06": {"on_each_member's_sign": {"agree": 2, "disagree": 0, "too_close_to_tell": 1}, "on_each_pair's_order": {"agree": 2, "disagree": 0, "too_close_to_tell": 1}, "mean_difference": -0.487, "mean_absolute_difference_as_percent_of_the_mean_size": 85.4, "mean_absolute_difference_in_changes_between_members_as_percent_of_their_mean_size": 22.2}, "RPBE against HSE06": {"on_each_member's_sign": {"agree": 3, "disagree": 0}, "on_each_pair's_order": {"agree": 2, "disagree": 0, "too_close_to_tell": 1}, "mean_difference": 0.32, "mean_absolute_difference_as_percent_of_the_mean_size": 56.1, "mean_absolute_difference_in_changes_between_members_as_percent_of_their_mean_size": 155.6}}}]}